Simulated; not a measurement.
{"fragment": "CHNH", "formula": "CH2N", "face": "TaSi₂(10-12)", "about": "Part of a network of reactions for the thermal atomic layer deposition of TaSi2 on itself. The slab was cut from the crystal at rev-vdW-DF2's lattice (a = 4.800, c = 6.586 Å), and is 7.6 Å thick, with its lowest 52% of atoms held and Si outermost. In rev-vdW-DF2 it had the lowest surface energy of 24 endings of 6 low-index faces that aren't polar, each in its smallest cell, at chemical potentials midway between those of the film's equilibria with its two neighbouring solids. In rev-vdW-DF2's tests of this slab with Cl, CO and an adatom, a finer k-mesh than the energies' moved an energy of adsorption by up to 0.009 eV (0.6%), a wider cell (where the site was the same) by 0.01 eV (0.7%), and more held layers by 0.06 eV (3.8%), where the percentages are of those energies' mean size.", "method": "Plane-wave PAW DFT. rev-vdW-DF2 made the structures and vibrations, from starts that learned potentials proposed, and r²SCAN+rVV10, optB88-vdW and RPBE are single points on those structures. optB88-vdW is close kin to rev-vdW-DF2, so their agreement shows little, and RPBE has no dispersion, so it binds large fragments too weakly. A star marks what is adsorbed. Each fragment is alone in its cell on a clean face, where a film that grows is crowded and rough. Energies are electronic, with no zero-point energy unless they say so. The slab is Ta27Si60, with its lowest 45 atoms held, in a cell of 1.53 nm² by 22.5 Å, with a dipole correction. Its k-mesh is 2×2 shifted for structures and 3×3 shifted for energies, which are extrapolated from a Gaussian smearing of 0.2 eV. Each energy had a search for lower electronic states. rev-vdW-DF2's also tested for a magnet, and the other methods have spin only where it found one. Free molecules and solids were relaxed in rev-vdW-DF2 too, in cells and meshes of their own, and each method has one cutoff for them and the slab. Atoms count as bonded within 1.22 times the sum of their covalent radii plus 0.1 Å, and hollows of different stacking aren't told apart. Wavenumbers are with the slab held still, so by the reduced mass the stretch of a bond to one of its atoms is too low, by up to about half where that atom is much the lighter.", "search": "The learned potential PET-MAD relaxed 40 starts, which were made by docking it at random sites. It then tried 16 changes to the lowest. Another learned potential relaxed 96 more starts. DFT relaxed 5 of the proposed structures.", "known_errors": ["Against 9 binding energies of H, O and small molecules on Ru, Rh and Ir, derived from measurements, the mean absolute error was 0.33 eV (29% of the mean size) in rev-vdW-DF2, 0.49 (43%) in r²SCAN+rVV10, 0.33 (29%) in optB88-vdW and 0.29 (25%) in RPBE. In rev-vdW-DF2, all of them were too strong. RPBE's error is mostly that of NH₃ and two alkanes, which it binds too weakly or not at all. In rev-vdW-DF2, 7 differences between them of over 0.2 eV (0.61 on average) were 25% off, and 100% had the right sign. So rev-vdW-DF2 missed our pass mark (0.2 eV and 25%, with differences under 50% off and 85% right in sign). Trends between faces are barely tested. No measured case had a halogen, a precursor or a large ligand, or was on Mo or a compound.", "A random 75 early fragments were searched again, about three times as hard and from another seed. In rev-vdW-DF2 that found a state over 0.1 eV lower (3% of a mean formation energy) in 6 of them, by at most 0.8 eV. The larger ones among them had had about 50 to 65 starts on PET-MAD, where later ones have 112."], "formation_energy_eV": {"reaction": "CH4(g) + NH3(g) → CHNH* + 2.5 H2(g)", "rev-vdW-DF2": 0.83, "r²SCAN+rVV10": 1.0, "optB88-vdW": 0.83, "RPBE": 1.72, "range": "0.89 eV, 81% of their mean size (0.17 eV without RPBE)", "signs": "agree"}, "in_rev-vdW-DF2": {"bonded": "C to 1 Si and 1 Ta; N to 1 Si and 1 Ta", "bonds_to_the_slab_Å": {"C1–Si(s)": [1.92], "C1–Ta(s)": [2.32], "N3–Si(s)": [1.85], "N3–Ta(s)": [2.29]}, "own_bonds_Å": {"C1–H2": 1.1, "C1–N3": 1.5, "N3–H4": 1.03}, "bader_charge_e": -1.69, "bader_charges_e": {"C1": -0.7, "H2": 0.03, "N3": -1.41, "H4": 0.38}, "work_function_eV": {"clean": 4.94, "with_it": 4.64}, "d_band_centre_of_the_bonded_atoms_when_clean_eV": 0.59, "largest_move_of_a_slab_atom_Å": 0.29, "wavenumbers_cm-1": "321 338 446 471 603 717 762 833 1129 1258 2979 3362", "poses_and_their_eV_above_it_on_the_structures_mesh": [["C to 1 Si and 1 Ta; N to 1 Si and 1 Ta", 0.0], ["C to 1 Si and 1 Ta; N to 1 Si and 1 Ta", 0.04], ["C to 1 Si and 1 Ta; N to 2 Ta", 0.05], ["C to 1 Si and 1 Ta; N to 1 Si and 1 Ta", 0.24], ["C to 2 Ta; N to 1 Si and 1 Ta", 0.36]], "structure_Å": "C1 0.00 0.00 0.29; H2 -0.51 0.01 1.26; N3 1.41 -0.50 0.47; H4 1.61 -0.75 1.44; Ta(s) -1.13 -0.88 -1.54; Si(s) -0.17 1.68 -0.63; Ta(s) 1.80 -2.05 -1.17; Si(s) 2.66 0.53 -0.44"}, "run_times": ["a search for a fragment's poses with the learned potential PET-MAD (91 atoms): 152 s on 16 vCPUs (AMD EPYC).", "relaxations with a learned potential, and not DFT (91 atoms): 12 s on one shared H100.", "rev-vdW-DF2 relaxation of a slab, 6 runs (87 to 91 atoms): 36 to 371 s each on 16 vCPUs (AMD EPYC, Intel Xeon).", "rev-vdW-DF2 single point on a slab, with a search for lower electronic states, 3 runs (87 to 91 atoms): 24 to 279 s each on 16 vCPUs (AMD EPYC).", "r²SCAN+rVV10 single point on a slab, with a search for lower electronic states, 2 runs (87 to 91 atoms): 109 to 138 s each on 16 vCPUs (AMD EPYC).", "optB88-vdW single point on a slab, with a search for lower electronic states, 2 runs (87 to 91 atoms): 45 to 147 s each on 16 vCPUs (AMD EPYC, Intel Xeon).", "RPBE single point on a slab, with a search for lower electronic states, 2 runs (87 to 91 atoms): 39 to 47 s each on 16 vCPUs (AMD EPYC).", "rev-vdW-DF2 force constants of an adsorbate by finite differences in the DFT code (91 atoms): 523 s on 16 vCPUs (AMD EPYC)."]}